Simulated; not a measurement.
{"formula": "Zn2NiV3O8", "space_group": "C2", "property": "lattice thermal conductivity", "of": {"temperature_K": 300}, "method": {"name": "the phonons' Boltzmann equation with three-phonon, four-phonon and isotope scattering but none by spins, and wave-like tunnelling between branches, on forces from r²SCAN+U", "program": "The DFT code, phono3py 4.13 and FourPhonon 1.3, with our own scripts for the force constants", "known_error": "Our test against measurement left out runs that failed such a check."}, "notes": ["The forces are those of the antiferromagnetic state that was calculated, at 0 K. Heat that the spins carry is left out, and so is their scattering of phonons. That scattering would lower the lattice's part, above all where the spins are disordered. In our test at 300 K, MnF₂, MnO and MnTe, and NiO and Fe₂O₃ with a U, came out at 0.7 to 1.4 times their measured conductivities, but Cr₂O₃ at 3.4 times.", "The crystal is taken as perfectly ordered, and any mixing of its elements on one kind of site, as in a solid solution, would usually lower the conductivity, and greatly if their masses differ widely.", "An element's sites are numbered in the order in which the structure lists them.", "Wavevectors q are in the reciprocal axes of the conventional cell.", "The remaining notes are on the crystal's structure and ground state.", "The crystal's structure is within 0.1 Å of space group C2/m.", "In our tests on oxides, the gap in r²SCAN with a U missed measured ones by 0.5 eV on average, and was about as often too wide as too narrow.", "r²SCAN+U can choose the wrong magnetic order, or give one to a crystal that really has none.", "With a U, an order of the d orbitals can distort a crystal far more than it really does."], "caution": "Some of these results are doubtful; see the notes after them.", "structure": {"cell": {"a": 10.137, "b": 5.954, "c": 5.983, "beta": 125.74}, "sites": [["Zn", "4c", 0.1253, 0, 0.8684], ["Ni", "2a", 0, 0.504, 0], ["V", "2b", 0, 0.4984, 0.5], ["V", "4c", 0.2485, 0.2563, 0.5005], ["O", "4c", 0.0071, 0.2751, 0.2668], ["O", "4c", 0.0109, 0.7312, 0.2722], ["O", "4c", 0.2349, 0.5071, 0.7251], ["O", "4c", 0.2482, 0.5055, 0.2801]], "relaxed_in": "r²SCAN+U (U = 2.4 eV on Ni and 1 eV on V)", "starting_structure": "a guess, made by putting other elements into another crystal's structure, and relaxing or resizing it with learned potentials"}, "values": {"conductivity_W_per_m_K": null}, "ground_state": {"method": "r²SCAN+U", "program": "dft", "energy_above_hull_meV_per_atom": 0, "magnetic_order": "antiferromagnetic"}, "notes_on_the_results": {"notes": ["Those differ slightly, which adds to the error of any difference between the runs, and can by itself fail a check.", "The conductivity isn't settled, since the fitted force constants miss the cubic forces by 33.6%, where the limit is 25%. That is a failure of the fit, which in a magnet or a metal can come of the electrons changing their state as the atoms move.", "The solution itself came to 11.1 W/(m K), as a mean over directions. That and the figures below may be far off, and count as no values. The force constants were fitted to the forces in 68 randomly displaced supercells, with Born charges found by perturbation theory with PBEsol+U, on the crystal as relaxed in that, with a U of 6.2 eV on Ni and 2.4 eV on V.", "By direction, the solution came to 11.5 W/(m K) along a, 10.7 along b and 11.3 along c, and its principal values are 10.7, 11.0 and 11.6. The lowest lies along b.", "The heat capacity is 3.02 MJ/(m³ K). In displacements as large as classical thermal motion's, the cubic forces are 18% of the harmonic ones. The strongest bonds set that figure, which says little of a loosely held atom. Over all the modes, most of which carry little heat, the phonons' widths are on average 1.7% of their frequencies. Four-phonon collisions make 7% of the scattering of those that carry the heat.", "Half of the heat is carried by phonons below 76 cm⁻¹, and nine tenths below 185, in a spectrum that reaches 721. Half is carried by free paths of over 60 nm, in modes that hold 0.64% of the heat capacity. Half is carried by phonons that are faster than 3.4 km/s, and half by those that live longer than 16 ps. These medians follow whichever modes still carry the heat, so more scattering can raise them.", "By frequency, 22% of the heat is carried below 50 cm⁻¹, and from there, in steps of 25 cm⁻¹, the shares are 27, 22, 12, 3, 2, 2, 2 and 2%, with 5% above 250. By branch, counted from the lowest at each wavevector, the first 6 carry 23, 31, 31, 2, 0 and 1%, and the other 36 together 12%.", "These are the 8 modes with the largest shares of the heat on this mesh of 490 wavevectors, each with its number of equivalent wavevectors, its frequency, speed and lifetime, and their joint share: branch 3 at q = (0, 1/7, 0), ×2, 56 cm⁻¹, 6.9 km/s, 48 ps, 4.6%; branch 3 at q = (0, 0, 1/7), ×2, 74 cm⁻¹, 7.3 km/s, 33 ps, 3.4%; branch 3 at q = (1/5, 0, −1/7), ×2, 60 cm⁻¹, 7.0 km/s, 34 ps, 3.3%; branch 3 at q = (1/5, 0, 0), ×2, 55 cm⁻¹, 6.7 km/s, 33 ps, 2.8%; branch 3 at q = (1/5, 1/7, 0), ×4, 81 cm⁻¹, 6.8 km/s, 18 ps, 2.7%; branch 3 at q = (0, 1/7, 1/7), ×4, 90 cm⁻¹, 6.7 km/s, 18 ps, 2.6%; branch 2 at q = (1/5, 1/7, −1/7), ×4, 45 cm⁻¹, 3.7 km/s, 55 ps, 2.5%; branch 3 at q = (1/5, 1/7, −1/7), ×4, 79 cm⁻¹, 6.7 km/s, 15 ps, 2.2%. The modes nearest Γ also stand for the longer waves that the mesh misses, so their shares, and those of the lowest frequencies, depend on the mesh.", "It would be 8% higher without four-phonon scattering, 1% higher with one isotope of each element, and the same by relaxation times, which treat every collision as resisting the flow. Tunnelling between modes gives 4% of it, or 0.42 W/(m K), which is left out of the shares of the heat above. Our own correction for the longest sound waves, which phono3py's mesh samples poorly, gives 17% of the conductivity. In grains of 100 nm, whose walls scatter every phonon, it is 6.47 W/(m K), or 58% as much. That includes 0.43 W/(m K) of tunnelling, which was calculated again with the walls' scattering added to the modes' widths. Of the heat in those grains, tunnelling aside, half is carried below 91 cm⁻¹ and nine tenths below 229, and the lowest three branches carry 75%. With tunnelling, the conductivity within such a grain is 6.84 W/(m K) along a, 6.26 along b and 6.53 along c. Tunnelling isn't calculated again for the mean values without four-phonon scattering and with one isotope of each element, but is held at 0.42 W/(m K).", "By the fitted force constants, the lowest optical mode at Γ is 135 cm⁻¹, with 42% of its kinetic energy on Zn, 22% on Ni, 21% on V (20% on V1) and 15% on O; and the lowest mode of the waves that double the cell, at q = (0, 0, 1/2), is 85 cm⁻¹, moving the atoms mostly along b, with 44% of its kinetic energy on V (29% on V2 and 15% on V1), 30% on Zn and 26% on O. A mode can be low because its atoms are heavy, so these shares needn't show which atom is held most loosely.", "A separate calculation of its harmonic spectrum, by frozen waves, found no imaginary mode at its own wavevectors.", "The remaining notes are on the crystal's structure and ground state.", "The crystal's relaxation began in space group R-3m with 14 atoms in the primitive cell, and didn't keep that symmetry."]}, "run_times": {"this_property": ["Drawing of randomly displaced supercells: 4 s on 4 vCPUs (AMD EPYC).", "r²SCAN+U single point, 71 runs (spin-polarised): from 92 s (84 atoms, 2×2×2 k-mesh) to 25 min (140 atoms, 18 k-points) on 16 vCPUs, summing to 13 h.", "r²SCAN+U single point, 3 runs (spin-polarised): from 54 min (112 atoms, 18 k-points) to 98 min (140 atoms, 12 k-points) on 16 vCPUs (Intel Xeon), summing to 3.9 h.", "PBEsol+U single point, 2 runs (28 atoms, 36 k-points, spin-polarised): 44 to 74 s each on 4 vCPUs (Intel Xeon).", "PBEsol+U single point, 2 runs (28 atoms, spin-polarised): 33 s (140 k-points) and 75 s (192 k-points) on 16 vCPUs (Intel Xeon).", "PBEsol+U search for the lowest filling of the orbitals (28 atoms, 8 k-points, spin-polarised, light settings): 1.8 min on 4 vCPUs (Intel Xeon).", "PBEsol+U relaxation (28 atoms, 72 k-points, spin-polarised, 7 steps): 76 s on 16 vCPUs (Intel Xeon).", "PBEsol+U single point with band energies, 3 runs (28 atoms, 140 k-points, spin-polarised): from 41 s (bands at 10 k-points) to 2.7 min (bands at 151 k-points) on 16 vCPUs (Intel Xeon), summing to 4.7 min.", "PBEsol+U DFPT permittivity and Born charges with their ground state (28 atoms, 140 k-points, further k-points of its own for the field's response, spin-polarised): 5.6 min on 16 vCPUs (Intel Xeon).", "phono3py and FourPhonon, phonon Boltzmann transport with three-phonon scattering and randomly sampled four-phonon processes, after a fit of force constants to given forces (14 atoms, 490 three-phonon q-points): 8.7 min on 16 vCPUs (AMD EPYC).", "Together these used 269 vCPU-hours."]}}